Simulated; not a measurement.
{"formula": "TlSnS3", "space_group": "P-1", "property": "orbital make-up of the electronic states", "method": {"name": "r²SCAN+rVV10, with Löwdin's projections of the states", "program": "our DFT code", "known_error": "In our tests on 61 crystals, our DFT code and VASP agreed within 0.05 eV on a centre and 1 point on a share nine times in ten, but another choice of orbitals often changes a share by 10 to 60% of itself, and typically moves a centre by 0.1 eV, or by 0.3 for an early metal's d and 0.7 for a metal's p."}, "notes": ["Our DFT code projects the states on free atoms' orbitals, made orthogonal by Löwdin's method, and our own script averages over energy, so counts and shares are approximate.", "A shell's centre is the mean energy of the middle 80% of its filled states, over all its element's atoms, and its marks are the means around their 10% and 90% points. Its count includes its share of the bonds, so a formally empty shell has one too.", "Energies are from the valence-band top, and states are counted down to −17 eV. A shell may have gaps between its marks, so its centre is a mean and needn't be a level. Weight in a distant band can pull a mark far out, and the centre too.", "The shares of the highest filled and the lowest empty state are means over any states that are degenerate with them. Those within 0.3 eV can differ, since a flatter band nearby can outweigh that state.", "The rest of the states lies in shells that aren't named, such as most elements' outer s, or in no orbital, as between the atoms.", "These states are calculated without spin–orbit coupling, which would split Sn 5p and Tl 6p.", "The remaining notes are on the crystal's structure and ground state.", "The gap in r²SCAN+rVV10 is typically 20 to 30% too narrow, by our tests."], "values": {"filled_shells": {"Tl 6s": {"electrons_per_atom": 1.9, "centre_eV": -4.06, "lower_mark_eV": -5.7, "upper_mark_eV": -0.9}, "Tl 6p": {"electrons_per_atom": 0.9, "centre_eV": null, "lower_mark_eV": null, "upper_mark_eV": -1.0}, "Sn 5s": {"electrons_per_atom": 1.2, "centre_eV": -8.16, "lower_mark_eV": -13.7, "upper_mark_eV": -5.0}, "Sn 5p": {"electrons_per_atom": 2.0, "centre_eV": null, "lower_mark_eV": null, "upper_mark_eV": -2.1}, "S 3p": {"electrons_per_atom": 4.5, "centre_eV": -2.49, "lower_mark_eV": -5.8, "upper_mark_eV": -0.6}}, "shares_within_0.3_eV_of_the_valence_band_top_percent": {"S 3p": 92, "Tl 6s": 3, "Tl 6p": 2, "Sn 5p": 1, "the rest": 2}, "shares_within_0.3_eV_of_the_conduction_band_bottom_percent": {"S 3p": 48, "Sn 5s": 34, "Tl 6p": 6, "Sn 5p": 4, "the rest": 8}, "shares_of_the_highest_filled_state_percent": {"S 3p": 94, "Tl 6s": 4, "Sn 5p": 1, "the rest": 1}, "shares_of_the_lowest_empty_state_percent": {"S 3p": 47, "Sn 5s": 35, "Tl 6p": 9, "Sn 5p": 1, "the rest": 8}}, "structure": {"cell": {"a": 6.608, "b": 6.258, "c": 7.993, "alpha": 115.37, "beta": 95.74, "gamma": 113.25}, "sites": [["Tl", "2i", 0.101, 0.1679, 0.3563], ["Sn", "2i", 0.3065, 0.613, 0.0809], ["S", "2i", 0.0304, 0.4775, 0.7807], ["S", "2i", 0.3513, 0.231, 0.0454], ["S", "2i", 0.4304, -0.0421, 0.6006]], "relaxed_in": "r²SCAN+rVV10", "starting_structure": "a calculated one, made by putting other elements into a structure from the Materials Project or the Crystallography Open Database and relaxing it with the learned potential PET-OMat"}, "ground_state": {"method": "r²SCAN+rVV10", "program": "our DFT code", "energy_above_hull_meV_per_atom": 30, "magnetic_order": "none"}, "notes_on_the_results": {"notes": ["Part of Tl 6p lies far down, among the s bands, which pull its lower mark down to −13.2 eV, and can pull its centre too, which comes out at −4.22 eV, so neither is given as a value.", "Part of Sn 5p lies far down, among the s bands, which pull its lower mark down to −12.9 eV, and can pull its centre too, which comes out at −5.91 eV, so neither is given as a value."]}, "run_times": {"this_property": ["Our DFT code, r²SCAN+rVV10 single point with density of states (10 atoms, 100 k-points, 800-point k-mesh for the density of states): 25 s on 16 vCPUs (AMD EPYC)."]}}